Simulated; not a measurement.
{"material": "amorphous C₆₁B₁₉H₁₂N₈ at 2.647 g/cm³", "family": "covalent amorphous films", "design": {"base": "C", "second": "N", "second_percent": 8, "third": "B", "third_percent": 19, "fourth": "H", "fourth_percent": 12, "packing": 85}, "nominal_atomic_percent": {"B": 19.0, "C": 61.0, "H": 12.0, "N": 8.0}, "method": "One cell of this glass, which learned potentials quenched from the melt and DFT then relaxed. One cell's values scatter about the glass's. Springs hindered gas molecules from forming while it was hot, and where there is Si they also hinder any O from bonding to C or H. The density is an input. So fast a quench leaves far more dangling bonds than a real film has, and the composition may really crystallise or unmix. VASP then calculated the cells in r²SCAN+rVV10 at one k-point, without spin. A cell counts as relaxed if no force is over 0.15 eV/Å. A learned potential proposes how the ions follow a strain or a field, and directions in which it slides are pinned. That can leave one cell's modulus a fifth too high. The moduli are Voigt's averages, an upper bound. Neighbours are counted within 0.4 Å of the sum of their covalent radii but not across four-membered rings, and their means are over the atoms other than hydrogen. The mean bond length averages each kind of bond's median, and leaves out bonds to hydrogen. The formation energy is from the elements' crystals and molecules, whose runs had their own cutoff and k-meshes, with no correction. The electrons' responses are plain r²SCAN's. The spectrum is of independent electrons on a finer mesh, with the empty bands raised by HSE06's shift. The index is at 633 nm, from ε∞ in a finite field, with that spectrum's dispersion. A defect's absorption can pull a cell's index below √ε∞.", "check_against_measurements": {"summary": "Against measurements on deposited films, at their measured densities, this method's mean error, and its root-mean-square error in a change, were: Young's modulus 15% high and 31% (9 cases, and 4 with no value); index 31% high and 76% (10 cases, and 7 with no value); dielectric constant κ 4% low and 23% (13 cases, and 1 with no value). Over amorphous materials of all sorts, they were 1% high and 2% for 50 bond lengths, and 1% high and 13% for 53 coordination numbers. The index did no better than predicting no change. No formation energy or thermal conductivity was compared.", "properties": {"Young's modulus": {"bar": "missed, with an error in a change of 31%, against a bar of 22% and 143% for predicting no change", "least_change_taken_as_resolved": "37%"}, "dielectric constant κ": {"bar": "missed, with an error in a change of 23%, against a bar of 15% and 40% for predicting no change", "least_change_taken_as_resolved": "27%"}, "mean bond length": {"bar": "missed, with an error in a change of 2.7% among films, against a bar of 2% and 22% for predicting no change", "least_change_taken_as_resolved": "4%"}, "mean coordination number": {"bar": "missed, with an error in a change of 13% (15% among films), against a bar of 10% and 69% for predicting no change", "least_change_taken_as_resolved": "17%"}}, "failed": {"refractive index": "an error in a change of 76%, against a bar of 3.5% and 18% for predicting no change"}}, "atoms_in_the_cell": {"B": 20, "C": 66, "H": 13, "N": 9}, "density_g_per_cm3": 2.647, "youngs_modulus_gpa": 352.012, "mean_coordination": 3.421, "mean_bond_length_angstrom": 1.502, "formation_energy_ev_per_atom": 0.28, "pressure_gpa": 16.926, "bulk_modulus_gpa": 249.651, "shear_modulus_gpa": 139.135, "failures": [], "structure_from_the_learned_potential": {"cubic_cell_side_angstrom": 8.964, "positions_angstrom": {"B": [[2.585, 8.929, 1.58], [0.595, 0.648, 8.039], [0.625, 4.029, 2.078], [4.806, 8.913, 2.507], [8.532, 0.409, 5.574], [3.66, 6.791, 5.317], [0.286, 7.511, 7.741], [6.513, 8.781, 0.682], [4.958, 8.655, 5.294], [8.542, 5.712, 5.055], [8.386, 4.205, 8.85], [5.807, 5.227, 7.758], [5.755, 6.781, 1.862], [6.9, 0.064, 3.894], [1.032, 7.036, 3.27], [1.04, 5.893, 1.073], [0.564, 1.621, 1.353], [2.399, 2.042, 6.614], [7.627, 6.064, 1.998], [6.128, 1.642, 1.044]], "C": [[5.611, 4.163, 3.165], [5.432, 0.406, 4.004], [2.482, 5.656, 7.412], [4.448, 8.6, 8.083], [7.866, 2.29, 7.208], [1.775, 3.415, 6.967], [3.568, 3.91, 1.87], [3.017, 5.791, 4.454], [7.217, 7.526, 3.87], [3.066, 1.552, 8.099], [3.889, 4.077, 8.363], [2.193, 1.483, 1.56], [0.025, 0.335, 1.998], [2.253, 8.019, 0.361], [0.102, 8.14, 1.329], [5.075, 6.398, 5.768], [0.103, 6.788, 1.978], [5.666, 1.677, 8.518], [2.717, 2.229, 0.407], [1.609, 4.576, 3.091], [6.778, 5.443, 0.903], [4.552, 5.471, 8.683], [7.106, 4.999, 8.59], [6.238, 2.833, 5.074], [1.454, 6.175, 6.648], [6.8, 7.937, 8.367], [5.737, 2.112, 6.142], [3.388, 8.36, 5.444], [7.28, 7.333, 6.223], [3.139, 1.483, 4.036], [0.595, 3.941, 6.404], [4.773, 4.533, 2.095], [8.138, 7.198, 4.99], [6.376, 2.085, 7.361], [2.7, 4.314, 7.464], [6.696, 5.077, 3.5], [4.392, 0.965, 8.225], [0.273, 0.596, 3.439], [1.204, 8.458, 4.021], [5.648, 7.973, 7.66], [7.672, 4.694, 4.404], [2.445, 6.529, 0.695], [3.2, 7.86, 8.072], [7.477, 3.53, 5.171], [0.845, 2.019, 3.466], [4.743, 1.705, 3.548], [0.466, 8.132, 5.31], [0.549, 5.287, 6.084], [2.492, 8.404, 6.77], [2.737, 8.924, 4.142], [0.774, 8.229, 8.953], [2.244, 2.134, 2.96], [2.557, 3.548, 2.826], [5.461, 2.981, 3.923], [8.335, 3.223, 6.171], [5.837, 7.661, 6.222], [7.79, 7.347, 7.497], [3.319, 8.394, 2.823], [3.311, 3.44, 0.574], [8.468, 2.737, 8.448], [1.882, 5.807, 3.685], [8.357, 0.89, 6.986], [5.244, 5.5, 1.101], [1.233, 7.616, 6.484], [3.307, 6.363, 8.371], [6.567, 6.496, 3.16]], "H": [[6.936, 2.431, 1.394], [6.429, 4.949, 5.884], [4.127, 1.795, 1.555], [3.134, 3.165, 5.111], [3.52, 4.83, 4.475], [0.713, 2.499, 4.426], [8.049, 2.61, 2.547], [3.411, 7.32, 2.881], [5.345, 6.318, 4.707], [3.107, 6.365, 1.536], [4.718, 1.783, 6.078], [4.609, 3.417, 7.887], [7.556, 0.327, 7.438]], "N": [[2.036, 0.777, 7.323], [5.605, 5.232, 6.38], [0.09, 2.688, 2.394], [2.971, 2.18, 5.268], [0.251, 1.818, 8.935], [5.621, 8.16, 1.558], [8.053, 0.844, 4.28], [0.487, 4.588, 0.775], [4.915, 1.432, 2.066]]}}, "structure_relaxed_by_dft": {"cubic_cell_side_angstrom": 8.964, "positions_angstrom": {"B": [[2.613, 8.904, 1.559], [0.617, 0.64, 8.026], [0.623, 4.006, 2.09], [4.846, 8.958, 2.538], [8.575, 0.442, 5.567], [3.633, 6.769, 5.331], [0.277, 7.528, 7.7], [6.44, 8.783, 0.519], [4.939, 8.661, 5.297], [8.585, 5.707, 4.994], [8.347, 4.185, 8.898], [5.761, 5.219, 7.767], [5.736, 6.864, 1.868], [6.91, 0.114, 3.899], [1.081, 7.029, 3.226], [0.997, 5.923, 1.001], [0.572, 1.604, 1.351], [2.444, 2.029, 6.652], [7.651, 6.062, 1.998], [5.949, 1.952, 1.143]], "C": [[5.607, 4.211, 3.188], [5.432, 0.436, 4.046], [2.507, 5.636, 7.351], [4.425, 8.547, 8.096], [7.878, 2.299, 7.227], [1.787, 3.391, 6.978], [3.612, 3.888, 1.899], [3.018, 5.754, 4.44], [7.237, 7.545, 3.84], [3.122, 1.537, 8.104], [3.899, 4.064, 8.374], [2.193, 1.436, 1.567], [8.946, 0.337, 1.977], [2.238, 8.001, 0.341], [0.059, 8.148, 1.306], [5.072, 6.367, 5.732], [0.11, 6.8, 1.955], [5.752, 1.535, 8.656], [2.748, 2.2, 0.421], [1.642, 4.523, 3.093], [6.755, 5.502, 0.891], [4.525, 5.478, 8.684], [7.059, 4.962, 8.617], [6.223, 2.882, 5.128], [1.51, 6.145, 6.544], [6.759, 7.879, 8.294], [5.733, 2.139, 6.241], [3.388, 8.345, 5.434], [7.27, 7.339, 6.164], [3.145, 1.485, 4.044], [0.606, 3.916, 6.394], [4.77, 4.59, 2.122], [8.152, 7.195, 4.962], [6.416, 2.06, 7.414], [2.723, 4.282, 7.448], [6.73, 5.09, 3.458], [4.422, 0.901, 8.302], [0.276, 0.579, 3.419], [1.215, 8.443, 3.994], [5.602, 7.916, 7.602], [7.688, 4.703, 4.394], [2.4, 6.499, 0.647], [3.17, 7.838, 8.049], [7.468, 3.562, 5.183], [0.859, 2.001, 3.463], [4.714, 1.74, 3.614], [0.463, 8.139, 5.282], [0.593, 5.258, 6.005], [2.484, 8.378, 6.755], [2.748, 8.917, 4.128], [0.753, 8.21, 8.94], [2.252, 2.105, 2.952], [2.59, 3.528, 2.845], [5.434, 3.028, 3.982], [8.335, 3.232, 6.196], [5.816, 7.627, 6.172], [7.776, 7.327, 7.43], [3.36, 8.39, 2.799], [3.328, 3.409, 0.599], [8.476, 2.722, 8.47], [1.961, 5.798, 3.584], [8.389, 0.89, 6.98], [5.209, 5.588, 1.117], [1.229, 7.59, 6.458], [3.285, 6.347, 8.343], [6.565, 6.537, 3.152]], "H": [[6.855, 2.61, 1.503], [6.436, 4.946, 5.919], [4.022, 1.744, 1.63], [3.178, 3.165, 5.14], [3.442, 4.762, 4.604], [0.729, 2.484, 4.425], [8.066, 2.618, 2.59], [3.483, 7.314, 2.849], [5.328, 6.246, 4.675], [3.04, 6.327, 1.511], [4.693, 1.859, 6.188], [4.643, 3.414, 7.917], [7.579, 0.287, 7.351]], "N": [[2.051, 0.755, 7.328], [5.586, 5.206, 6.385], [0.103, 2.669, 2.391], [2.978, 2.181, 5.286], [0.286, 1.807, 8.934], [5.721, 8.266, 1.576], [8.068, 0.865, 4.279], [0.462, 4.593, 0.81], [4.877, 1.517, 2.12]]}}, "run_times": ["melt and quenches on learned NEPs in LAMMPS, and an anneal on PET-MAD-S 1.6, 6 runs (107 to 112 atoms): 5,753 to 8,659 s each on 4 vCPUs (AMD EPYC).", "r²SCAN+rVV10 relaxation in VASP, 5 runs (107 to 112 atoms): 379 to 882 s each on 16 vCPUs (AMD EPYC).", "r²SCAN response to a field in VASP, with no result, 2 runs: 38 to 42 s each on 16 vCPUs (AMD EPYC, Intel Xeon).", "r²SCAN+rVV10 elastic constants in VASP, 5 runs (107 to 112 atoms): 420 to 1,364 s each on 16 vCPUs (AMD EPYC, Intel Xeon).", "HSE06 levels in VASP, 3 runs (107 to 108 atoms): 66 to 112 s each on 16 vCPUs (AMD EPYC).", "r²SCAN optical spectrum in VASP, 3 runs (107 to 108 atoms): 232 to 399 s each on 16 vCPUs (AMD EPYC).", "r²SCAN response to a field in VASP (107 atoms): 1,896 s on 16 vCPUs (AMD EPYC).", "r²SCAN+rVV10 force constants in VASP (107 atoms): 573 s on 16 vCPUs (AMD EPYC)."]}